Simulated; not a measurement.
{"material": "amorphous Ti₈₂Bi₁₈ oxide", "nominal_atomic_percent": {"Bi": 6.19, "O": 65.64, "Ti": 28.18}, "how_its_cells_were_made": "The learned potential PET-MAD-S 1.6 cooled 6 melts of about 99 atoms (starting temperature 2900 to 3500 K) at 64 to 77 K/ps, with its pressure corrected to DFT's, to 45% of their starting temperature, and then to 300 K in a few ps. VASP, in r²SCAN+rVV10 without spin, then relaxed each glass's atoms and volume at 0 K. Springs kept the hot anions from pairing. So fast a quench leaves more disorder than a real glass has, and the composition may really crystallise or unmix.", "cell": "Number 4 of 6. One cell's values scatter about the glass's.", "atoms_in_the_cell": {"Bi": 6, "O": 65, "Ti": 28}, "structure": {"method": "A learned potential's quench, last relaxed in r²SCAN+rVV10 by our DFT code.", "cubic_cell_side_angstrom": 10.675, "positions_angstrom": {"Bi": [[7.09, 10.17, 1.14], [7.53, 2.69, 7.85], [10.23, 0.66, 5.8], [0.15, 7.92, 7.28], [2.0, 2.18, 2.92], [1.01, 2.4, 9.79]], "O": [[3.39, 2.31, 6.46], [3.58, 5.49, 9.29], [0.57, 4.32, 2.75], [9.69, 2.18, 7.18], [9.92, 1.19, 2.25], [4.83, 0.55, 9.64], [9.88, 3.08, 0.3], [6.16, 4.91, 2.75], [10.19, 10.12, 7.54], [5.56, 6.91, 9.12], [10.45, 6.08, 0.51], [5.09, 10.48, 1.86], [10.28, 5.81, 6.37], [8.34, 0.02, 5.53], [5.51, 7.07, 1.61], [5.49, 4.55, 0.17], [10.41, 8.59, 4.49], [5.33, 3.04, 4.13], [2.91, 3.86, 4.18], [8.49, 4.2, 6.0], [1.73, 7.64, 8.89], [1.54, 1.29, 0.87], [5.23, 3.4, 8.26], [3.53, 0.88, 4.1], [4.12, 9.23, 8.36], [6.67, 2.44, 5.93], [10.26, 8.64, 1.63], [8.32, 3.04, 3.52], [2.49, 8.39, 5.19], [1.23, 6.7, 3.22], [6.86, 5.56, 7.53], [1.22, 10.29, 2.98], [7.79, 6.95, 2.29], [7.78, 7.75, 4.71], [7.54, 0.53, 8.37], [9.48, 10.64, 10.5], [4.09, 7.06, 7.17], [5.82, 0.22, 4.54], [6.75, 5.6, 4.96], [7.34, 1.55, 1.23], [7.24, 8.95, 9.21], [3.25, 2.75, 9.73], [4.36, 6.23, 3.97], [8.01, 9.59, 3.04], [8.07, 4.34, 1.15], [8.55, 7.42, 7.21], [1.4, 9.66, 10.64], [1.67, 4.21, 0.22], [3.87, 8.43, 10.6], [2.51, 0.65, 8.57], [6.35, 9.11, 6.66], [4.12, 4.84, 6.34], [3.7, 3.07, 1.82], [0.6, 3.61, 5.3], [1.91, 5.81, 5.6], [1.42, 3.9, 7.65], [3.35, 5.49, 1.66], [9.86, 8.2, 9.28], [9.43, 6.09, 4.1], [5.54, 8.54, 3.99], [7.88, 6.15, 10.19], [3.22, 8.69, 2.7], [9.57, 4.45, 8.69], [1.92, 7.18, 0.78], [5.19, 0.8, 7.11]], "Ti": [[6.28, 6.84, 3.56], [4.04, 1.84, 8.27], [3.44, 6.76, 5.48], [7.3, 7.05, 8.7], [0.51, 8.07, 10.64], [1.4, 8.55, 3.73], [3.68, 4.2, 0.07], [10.32, 4.02, 6.98], [7.1, 3.74, 4.58], [8.38, 6.15, 5.84], [3.7, 7.46, 1.48], [4.91, 1.65, 5.33], [0.4, 5.35, 4.34], [6.69, 5.59, 1.0], [9.05, 8.01, 3.14], [1.3, 5.49, 1.49], [4.45, 10.04, 3.4], [5.06, 5.24, 7.9], [8.92, 9.98, 8.97], [3.57, 7.4, 8.93], [0.27, 10.6, 1.43], [9.33, 4.82, 10.48], [4.31, 4.34, 3.09], [5.91, 10.03, 8.11], [7.08, 9.55, 4.99], [3.31, 10.19, 9.74], [8.71, 2.53, 1.77], [2.46, 3.94, 6.11]]}}, "density": {"method": "The volume that VASP's r²SCAN+rVV10 gave after the learned potential's quench.", "known_error": "It was 4% from the measured density (root mean square) in 45 oxide glasses and dense films.", "g_per_cm3": 4.96}, "thermal_conductivity": {"method": "Calculated by the harmonic theory of Allen and Feldman, in r²SCAN+rVV10 without spin, by our plane-wave PAW DFT code. That relaxed the cell's atoms again at its volume, to 0.003 eV/Å, and found its force constants by perturbation theory, at 500 eV and Γ. They were interpolated to 4×4×4 wavevectors, with the long-ranged forces of the Born charges. A mode's diffusivity sums its couplings to the others by the heat flux, and we gave that sum's delta function a Gaussian's standard deviation of 1.2 meV, which is four spacings of the lower half of the modes. The modes have Bose–Einstein statistics, and the structure is frozen at every temperature. Anharmonicity, the long free paths of sound waves, any electrons' heat and a film's interfaces are left out.", "known_error": "It usually reads low, and it failed its check on films. For about 55 bulk oxide glasses at room temperature, it gave a median 0.8 of the measured value, and 0.65 to 1.1 for eight in ten. About a quarter of those were measured as diffusivities, which we multiplied by our own heat capacities. For 19 oxide and nitride films the median was 0.8 too, but that range was 0.5 to 1.6, and it predicted the changes between one laboratory's films no better than assuming none. In–Zn and In–Ga–Zn oxides read 0.45 to 0.75, and no oxide of Hf or Zr could be checked. Other temperatures are nearly unchecked, and the cold values can be much lower still, as Si₃N₄'s was at 100 K.", "at_300_k_w_per_m_k": 0.973, "along_x_y_and_z_at_300_k_w_per_m_k": [1.01, 0.978, 0.927], "by_temperature_w_per_m_k": {"100 K": 0.403, "150 K": 0.614, "200 K": 0.775, "250 K": 0.89, "300 K": 0.973, "400 K": 1.08, "500 K": 1.14, "600 K": 1.17}}, "dielectric_response": {"method": "Perturbation theory in r²SCAN+rVV10 by our DFT code, on a shifted 2×2×2 mesh, with the ions' part from the harmonic modes at Γ. One soft mode can dominate that part in a cell.", "known_error": "These weren't themselves checked against measurements. In 356 oxide cells both constants were a median 2% above those of a method in VASP, whose static constant erred by about 25% against measured oxides. That one was 1.6 to 1.8 times too high for five of nine films with much La or Zr, and only 0.4 to 0.6 of the four highest measured constants, those of Nb₂O₅, SrTa₂O₆, LaLuO₃ and a bismuth borate.", "electronic_dielectric_constant": 5.52, "static_dielectric_constant": 30.9, "mean_born_charges_e": {"Bi": 4.48, "O": -2.68, "Ti": 5.27}}, "run_times": ["r²SCAN+rVV10 relaxation, perturbation theory with a field and Allen–Feldman sums in our DFT code (99 atoms): 626 s on 16 vCPUs (AMD EPYC)."]}